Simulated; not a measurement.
{"formula": "CrSb", "space_group": "P6_3/mmc", "property": "plasma frequency and Fermi velocity", "method": {"name": "r²SCAN", "program": "The DFT code and BoltzTraP2 26.3.1", "known_error": "In our tests on 28 metals, its plasma frequencies missed the measured ones by 13% in the median and were mostly too high, most of all in the magnets Fe and FeSn, at 1.7 and 2.6 times the measured."}, "notes": ["BoltzTraP2 interpolated the bands from 13685 irreducible k-points. The sums over the Fermi surface are at 300 K, without spin–orbit coupling. The plasma frequency is Drude's, unscreened. All electrons are taken to have one mean free path λ, which isn't calculated. Correlations that make electrons heavier are left out.", "These are the figures of the magnetic order that is given, and can change much with that order.", "The remaining notes are on the crystal's structure and ground state.", "r²SCAN can give a metal moments that are too large, or that the real one lacks, and can choose the wrong order.", "r²SCAN's large moments on Cr made several metals' volumes over 5% too large in our tests."], "structure": {"cell": {"a": 4.173, "c": 5.531}, "sites": [["Cr", "2a", 0, 0, 0], ["Sb", "2c", "1/3", "2/3", 0.25]], "relaxed_in": "r²SCAN", "starting_structure": "a calculated one from the Open Quantum Materials Database"}, "values": {"plasma_frequency_eV": 2.87, "rms_fermi_velocity_1e5_m_per_s": 3.7, "resistivity_times_mean_free_path_1e-16_ohm_m2": 29.1, "lowest_plasma_frequency_eV": 2.84, "highest_plasma_frequency_eV": 2.93, "resistivity_times_mean_free_path_along_best_axis_1e-16_ohm_m2": 24.2, "resistivity_times_mean_free_path_along_worst_axis_1e-16_ohm_m2": 32.4}, "ground_state": {"method": "r²SCAN", "program": "dft", "energy_above_hull_meV_per_atom": 0, "magnetic_order": "antiferromagnetic"}, "notes_on_the_results": {"notes": ["The plasma frequency is 2.84 eV in the ab plane and 2.93 along c, with a root mean square of 2.87. On their own k-mesh, these sums have 0.48 states per eV and atom at the Fermi level.", "The resistivity times λ is 32.4 × 10⁻¹⁶ Ω m² in the ab plane and 24.2 along c, with a harmonic mean of 29.1.", "The remaining notes are on the crystal's structure and ground state.", "The crystal's relaxation began in space group Pnma with 8 atoms in the primitive cell, and ended within 0.03 Å of the higher symmetry of space group P6_3/mmc."]}, "run_times": {"this_property": ["r²SCAN single point with band energies, 22 runs (4 atoms, 2,592 k-points, spin-polarised): from 23 s (bands at 690 k-points) to 74 s (bands at 1,282 k-points) on 16 vCPUs, summing to 15 min.", "BoltzTraP2, band interpolation and Boltzmann transport, 3 runs (4 atoms, 10 bands): from 11 s (277 irreducible k-points) to 30 s (1,783 irreducible k-points) on 4 vCPUs (AMD EPYC), summing to 55 s.", "BoltzTraP2, band interpolation and Boltzmann transport, 2 runs (4 atoms, 10 bands): 69 s (5,128 irreducible k-points) and 10 min (13,685 irreducible k-points) on 32 vCPUs (Intel Xeon).", "Together these used 10 vCPU-hours."]}}